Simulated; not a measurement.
{"series": "Responses to fields and strains: ZrO2 with 4 X on cation sites and 2 anion vacancies, in a cell of 32 formula units, with the dopants filling adjacent cation planes in turn, normal to the polar phase's b axis, stress-free", "what_changes": "the element X", "about": "These values are gathered from the members' own records, and the series may have further members that aren't given here. A pair of members is compared in the methods that have both. The methods disagree on it if two put it in opposite orders, each by more than any stated margin, and it's otherwise too close to tell if one is within that margin. Signs are counted likewise. A percentage is null where the mean size is within the margin. Agreement between methods doesn't show that they're right.", "quantities": [{"quantity": "the polar phase's mean static permittivity", "methods_and_checks": ["DFT, for one domain at 0 K, from structures that the learned potential PET-MAD proposed. Each functional has its own relaxations. Against measurements, the static permittivity of stress-free cells in r²SCAN+rVV10 had errors of −31 to +145% (8 values) in HfO2 and its alloys and −11 to +27% (6 values) in ZrO2 and its alloys."], "members": [{"member": "Al", "note": "In every method the polar cell lies 40 to 44% of the way from the pure phase to the tetragonal phase, so its piezoelectric constants can be far from an undistorted one's. The polar phase's ions don't respond linearly to fields of ±1 MV/cm in r²SCAN+rVV10, so its linear values may hold only for much smaller ones.", "r²SCAN+rVV10": 34.1, "r²SCAN": 31.6, "PBEsol": 32.0, "HSE06": 28.7}, {"member": "Y", "note": "In every method the polar cell lies 34 to 39% of the way from the pure phase to the tetragonal phase, so its piezoelectric constants can be far from an undistorted one's.", "r²SCAN+rVV10": 27.9, "r²SCAN": 28.1, "PBEsol": 29.2, "LDA": 36.4, "HSE06": 26.8}, {"member": "La", "note": "Its own record lists a doubt. The polar phase's ions don't respond linearly to fields of ±1 MV/cm in r²SCAN+rVV10, so its linear values may hold only for much smaller ones. The polar phase's ions don't respond linearly to strains of ±0.5% in r²SCAN+rVV10, so its linear values may hold only for much smaller ones.", "r²SCAN+rVV10": 31.9, "PBEsol": 31.1, "LDA": 31.4}], "agreement": {"margin": 0.3, "all methods": {"on_each_member's_sign": {"agree": 3, "disagree": 0}, "on_each_pair's_order": {"disagree": 1}}, "PBEsol against r²SCAN+rVV10": {"on_each_member's_sign": {"agree": 3, "disagree": 0}, "on_each_pair's_order": {"agree": 3, "disagree": 0}, "mean_difference": -0.533, "mean_absolute_difference_as_percent_of_the_mean_size": 4.5, "mean_absolute_difference_in_changes_between_members_as_percent_of_their_mean_size": 54.8}, "r²SCAN against r²SCAN+rVV10": {"on_each_member's_sign": {"disagree": 0}, "on_each_pair's_order": {"agree": 1, "disagree": 0}, "mean_difference": -1.15, "mean_absolute_difference_as_percent_of_the_mean_size": 4.4, "mean_absolute_difference_in_changes_between_members_as_percent_of_their_mean_size": 43.5}, "HSE06 against r²SCAN+rVV10": {"on_each_member's_sign": {"disagree": 0}, "on_each_pair's_order": {"agree": 1, "disagree": 0}, "mean_difference": -3.25, "mean_absolute_difference_as_percent_of_the_mean_size": 10.5, "mean_absolute_difference_in_changes_between_members_as_percent_of_their_mean_size": 69.4}, "LDA against r²SCAN+rVV10": {"on_each_member's_sign": {"disagree": 0}, "on_each_pair's_order": {"agree": 0, "disagree": 1}, "mean_difference": 4.0, "mean_absolute_difference_as_percent_of_the_mean_size": 15.1, "mean_absolute_difference_in_changes_between_members_as_percent_of_their_mean_size": 225.0}}}, {"quantity": "the polar phase's e33, in C/m²", "methods_and_checks": ["DFT, for one domain at 0 K, from structures that the learned potential PET-MAD proposed. Each functional has its own relaxations. Signs are for an axis along the polarisation, as counted from the fluorite structure. This quantity wasn't checked against measurements in HfO2 or ZrO2."], "members": [{"member": "Al", "note": "In every method the polar cell lies 40 to 44% of the way from the pure phase to the tetragonal phase, so its piezoelectric constants can be far from an undistorted one's. The polar phase's ions don't respond linearly to fields of ±1 MV/cm in r²SCAN+rVV10, so its linear values may hold only for much smaller ones.", "r²SCAN": -0.52, "PBEsol": -0.79, "HSE06": -0.5}, {"member": "Y", "note": "In every method the polar cell lies 34 to 39% of the way from the pure phase to the tetragonal phase, so its piezoelectric constants can be far from an undistorted one's.", "r²SCAN": -0.39, "PBEsol": -0.38, "LDA": 1.37, "HSE06": -0.36}, {"member": "La", "note": "Its own record lists a doubt. The polar phase's ions don't respond linearly to fields of ±1 MV/cm in r²SCAN+rVV10, so its linear values may hold only for much smaller ones. The polar phase's ions don't respond linearly to strains of ±0.5% in r²SCAN+rVV10, so its linear values may hold only for much smaller ones.", "PBEsol": -1.1, "LDA": -0.49}]}, {"quantity": "the polar phase's d33 with its plane clamped, in pm/V", "methods_and_checks": ["DFT, for one domain at 0 K, from structures that the learned potential PET-MAD proposed. Each functional has its own relaxations. Signs are for an axis along the polarisation, as counted from the fluorite structure. This quantity wasn't checked against measurements in HfO2 or ZrO2."], "members": [{"member": "Al", "note": "In every method the polar cell lies 40 to 44% of the way from the pure phase to the tetragonal phase, so its piezoelectric constants can be far from an undistorted one's. The polar phase's ions don't respond linearly to fields of ±1 MV/cm in r²SCAN+rVV10, so its linear values may hold only for much smaller ones.", "r²SCAN": -1.56, "PBEsol": -2.15, "HSE06": -1.52}, {"member": "Y", "note": "In every method the polar cell lies 34 to 39% of the way from the pure phase to the tetragonal phase, so its piezoelectric constants can be far from an undistorted one's.", "r²SCAN": -0.91, "PBEsol": -0.84, "LDA": 6.62, "HSE06": -0.8}, {"member": "La", "note": "Its own record lists a doubt. The polar phase's ions don't respond linearly to fields of ±1 MV/cm in r²SCAN+rVV10, so its linear values may hold only for much smaller ones. The polar phase's ions don't respond linearly to strains of ±0.5% in r²SCAN+rVV10, so its linear values may hold only for much smaller ones.", "PBEsol": -3.18, "LDA": 0.05}]}, {"quantity": "the tetragonal phase's mean static permittivity", "methods_and_checks": ["DFT, for one domain at 0 K, from structures that the learned potential PET-MAD proposed. Each functional has its own relaxations. Against measurements, the static permittivity of stress-free cells in r²SCAN+rVV10 had errors of −31 to +145% (8 values) in HfO2 and its alloys and −11 to +27% (6 values) in ZrO2 and its alloys."], "members": [{"member": "Al", "r²SCAN+rVV10": 35.1, "r²SCAN": 37.5, "PBEsol": 38.5, "LDA": 31.4, "HSE06": 37.0}, {"member": "Y", "note": "In every method the tetragonal cell has distorted with the cell's own period, and only 48 to 76% of the Hf and Zr that could have eight bonds keep them. That can halve its permittivity.", "r²SCAN+rVV10": 32.9, "r²SCAN": 34.8, "PBEsol": 36.5, "LDA": 31.2, "HSE06": 28.9}, {"member": "La", "note": "In every method the tetragonal cell has distorted with the cell's own period, and only 29 to 33% of the Hf and Zr that could have eight bonds keep them. That can halve its permittivity.", "r²SCAN+rVV10": 28.4, "r²SCAN": 29.2, "PBEsol": 29.8, "LDA": 28.9, "HSE06": 28.2}], "agreement": {"margin": 0.3, "all methods": {"on_each_member's_sign": {"agree": 3, "disagree": 0}, "on_each_pair's_order": {"disagree": 0, "too_close_to_tell": 1}}, "r²SCAN against r²SCAN+rVV10": {"on_each_member's_sign": {"agree": 3, "disagree": 0}, "on_each_pair's_order": {"agree": 3, "disagree": 0}, "mean_difference": 1.7, "mean_absolute_difference_as_percent_of_the_mean_size": 5.3, "mean_absolute_difference_in_changes_between_members_as_percent_of_their_mean_size": 23.9}, "PBEsol against r²SCAN+rVV10": {"on_each_member's_sign": {"agree": 3, "disagree": 0}, "on_each_pair's_order": {"agree": 3, "disagree": 0}, "mean_difference": 2.8, "mean_absolute_difference_as_percent_of_the_mean_size": 8.7, "mean_absolute_difference_in_changes_between_members_as_percent_of_their_mean_size": 32.8}, "LDA against r²SCAN+rVV10": {"on_each_member's_sign": {"agree": 3, "disagree": 0}, "on_each_pair's_order": {"disagree": 0, "too_close_to_tell": 1}, "mean_difference": -1.63, "mean_absolute_difference_as_percent_of_the_mean_size": 6.1, "mean_absolute_difference_in_changes_between_members_as_percent_of_their_mean_size": 62.7}, "HSE06 against r²SCAN+rVV10": {"on_each_member's_sign": {"agree": 3, "disagree": 0}, "on_each_pair's_order": {"agree": 3, "disagree": 0}, "mean_difference": -0.767, "mean_absolute_difference_as_percent_of_the_mean_size": 6.3, "mean_absolute_difference_in_changes_between_members_as_percent_of_their_mean_size": 88.1}}}, {"quantity": "the monoclinic phase's mean static permittivity", "methods_and_checks": ["DFT, for one domain at 0 K, from structures that the learned potential PET-MAD proposed. Each functional has its own relaxations. Against measurements, the static permittivity of stress-free cells in r²SCAN+rVV10 had errors of −31 to +145% (8 values) in HfO2 and its alloys and −11 to +27% (6 values) in ZrO2 and its alloys."], "members": [{"member": "Al", "note": "In r²SCAN+rVV10 and r²SCAN the monoclinic cell lies 25 to 26% of the way from the pure phase to the tetragonal phase, so its permittivity can be far from an undistorted one's.", "r²SCAN+rVV10": 18.4, "r²SCAN": 18.7, "PBEsol": 19.0, "LDA": 18.1, "HSE06": 18.0}, {"member": "Y", "r²SCAN+rVV10": 19.3, "r²SCAN": 19.7, "PBEsol": 20.1, "LDA": 18.9, "HSE06": 19.0}, {"member": "La", "r²SCAN+rVV10": 21.7, "r²SCAN": 22.4, "PBEsol": 22.6, "LDA": 21.0, "HSE06": 21.7}], "agreement": {"margin": 0.2, "all methods": {"on_each_member's_sign": {"agree": 3, "disagree": 0}, "on_each_pair's_order": {"agree": 3, "disagree": 0}}, "r²SCAN against r²SCAN+rVV10": {"on_each_member's_sign": {"agree": 3, "disagree": 0}, "on_each_pair's_order": {"agree": 3, "disagree": 0}, "mean_difference": 0.467, "mean_absolute_difference_as_percent_of_the_mean_size": 2.4, "mean_absolute_difference_in_changes_between_members_as_percent_of_their_mean_size": 12.1}, "PBEsol against r²SCAN+rVV10": {"on_each_member's_sign": {"agree": 3, "disagree": 0}, "on_each_pair's_order": {"agree": 3, "disagree": 0}, "mean_difference": 0.767, "mean_absolute_difference_as_percent_of_the_mean_size": 3.9, "mean_absolute_difference_in_changes_between_members_as_percent_of_their_mean_size": 9.1}, "LDA against r²SCAN+rVV10": {"on_each_member's_sign": {"agree": 3, "disagree": 0}, "on_each_pair's_order": {"agree": 3, "disagree": 0}, "mean_difference": -0.467, "mean_absolute_difference_as_percent_of_the_mean_size": 2.4, "mean_absolute_difference_in_changes_between_members_as_percent_of_their_mean_size": 12.1}, "HSE06 against r²SCAN+rVV10": {"on_each_member's_sign": {"agree": 3, "disagree": 0}, "on_each_pair's_order": {"agree": 3, "disagree": 0}, "mean_difference": -0.233, "mean_absolute_difference_as_percent_of_the_mean_size": 1.2, "mean_absolute_difference_in_changes_between_members_as_percent_of_their_mean_size": 12.1}}}]}